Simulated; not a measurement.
{"formula": "Sb2TeSe2", "space_group": "R3m", "property": "pair of antisites", "of": {"defect": "Sb and Te on each other's sites", "charge": 0}, "method": {"name": "r²SCAN+rVV10 supercell, relaxed in a fixed cell", "program": "dft", "known_error": "It wasn't checked against measurement; in seven tests a larger cell changed it by up to 0.34 eV, and may change it by more where the two atoms aren't neighbours or leave their sites."}, "notes": ["Two nearby atoms of unlike elements, from among Sb and Te, were exchanged in a supercell of 60 atoms that repeats every 12.3 Å, and all atoms were relaxed in the fixed cell.", "Only the neutral defect was calculated, though in a crystal with a gap a charged one may cost less.", "An element's sites are numbered in the order in which the structure lists them.", "The values leave out spin–orbit coupling.", "The remaining notes are on the crystal's structure and ground state.", "The ground state's two gaps alone don't show whether spin–orbit coupling has inverted the bands.", "Without spin–orbit coupling, a narrow gap in r²SCAN+rVV10 of a compound of Sb, Te, Hg or Tl can be too wide as well as too narrow.", "With spin–orbit coupling a gap in r²SCAN+rVV10 is usually too narrow, unless the bands are inverted, so it needn't be nearer the real one than the gap without."], "caution": "The crystal's structure or ground state is in some doubt; see the notes after the results.", "values": {"energy_to_exchange_two_nearby_atoms_eV": 0.97}, "structure": {"cell": {"a": 4.116, "c": 29.679}, "sites": [["Sb", "3a", 0, 0, 0], ["Sb", "3a", 0, 0, 0.2097], ["Te", "3a", 0, 0, 0.3928], ["Se", "3a", 0, 0, 0.6041], ["Se", "3a", 0, 0, 0.8258]], "relaxed_in": "r²SCAN+rVV10", "starting_structure": "a calculated one from the Materials Project"}, "ground_state": {"method": "r²SCAN+rVV10", "program": "dft", "energy_above_hull_meV_per_atom": 9, "magnetic_order": "none"}, "notes_on_the_results": {"notes": ["The cheapest pair is Sb1–Te (2.96 Å), whose exchange takes 0.97 eV.", "The mean distance to the atoms that were nearest to each site goes from 2.99 to 3.05 Å with Te on Sb1's site (2 Te, 1 Sb and 3 Se, which end at 2.90 to 3.30 Å) and from 2.96 to 2.93 Å with Sb on Te's site (1 Te and 2 Sb).", "The crystal's gap in r²SCAN+rVV10 is 0.55 eV, and the swap leaves no level deep in it, and no free electrons or holes.", "A learned potential (PET-OMat) gave DFT its first guesses, and found no other low minimum by pushing the atoms around this pair, leaving aside any in which it goes back. Also relaxed: Sb2–Te (5.05 Å), 0.39 eV higher; Sb2–Te (5.43 Å), 0.47 eV higher.", "The remaining notes are on the crystal's structure and ground state.", "Learned potentials relaxed some other structures of this formula and put them higher, and DFT didn't calculate them, so one may still be lower."]}, "run_times": {"this_property": ["The learned potential PET-OMat, relaxations of a supercell with an antisite pair (60 atoms, 3 defect positions): 31 s on 16 vCPUs (AMD EPYC).", "r²SCAN+rVV10 relaxation in a fixed cell, 4 runs (60 atoms, 8 k-points): from 72 s (6 steps) to 90 s (7 steps) on 16 vCPUs (AMD EPYC), summing to 5.3 min.", "r²SCAN+rVV10 single point, 7 runs (60 atoms): from 87 s to 2.0 min (both of those: 8 k-points, spin-polarised) on 16 vCPUs (AMD EPYC), summing to 12 min.", "r²SCAN+rVV10 single point, 2 runs (5 atoms): 12 s (96 k-points) and 25 s (324 k-points) on 4 vCPUs (AMD EPYC).", "Together these used 4.7 vCPU-hours.", "Its runs, timed or not, include those on the perfect crystal."]}}